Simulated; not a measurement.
{"title": "A matched pair for the selective deposition of HfO₂: Hf(NEtMe)₄, with no inhibitor, on W(110) and on SiO₂", "precursor": "Hf(NEtMe)₄ [tetrakis(ethylmethylamido)hafnium]", "series": ["Selective deposition: Hf(NEtMe)₄ [tetrakis(ethylmethylamido)hafnium], with no inhibitor, on two surfaces. The first is each member in turn, and the second is amorphous SiO₂ with 4.1 OH per nm²", "Selective deposition: each precursor, with no inhibitor, on two surfaces. The first is bare W(110), and the second is amorphous SiO₂ with 4.1 OH per nm²"], "method": "Plane-wave PAW DFT, on periodic slabs. Learned potentials quenched any glass and proposed the poses and paths, and r²SCAN+rVV10 refined the lowest, so it gives the structures, bond lengths and charges. The other functionals' energies are single points on those structures, with hybrids only where the slab has a gap. A lower pose or path may exist, and only a few sorts of first reaction were searched.", "known_errors": "Such calculations failed our test of whether they predict a measured selectivity. A kinetic rule, which we fixed beforehand, turned their energies into a call of growth on one surface, on the other, or with no selectivity. It was right for 22 of 50 published cases (44%), where always saying “no selectivity” is right for 25. Of the 25 selective cases it got 6 and had 3 backwards, and it called 9 of the other 25 selective. Where all the functionals agreed it was right for 19 of 38. On 24 further cases it got 11, as does that same guess. This tests the slabs, the energies and that rule together, and says nothing of any one energy's accuracy. The simpler comparisons of rates that are given here weren't tested themselves, and neither they nor the methods' agreement should be read as a forecast of whether or where a film grows. Each surface is one small, ideal patch, which is taken to stay as it is. A rate is that of the most reactive site that was found, however scarce, so a face with few such sites can seem as reactive as one with many. Steps, grain boundaries, dirt, later reactions, the precursor's decomposition in the gas and the growth of nuclei are left out, so a ratio of first steps' rates isn't a film's selectivity. This method's transition states missed our check against measurements: r²SCAN+rVV10 put 18 of 19, mostly of small molecules on silicon and metals, lower against the gas than experiments do, and was off by 0.38 eV on average (76% of their mean size, or 3.7 decades in a rate at 250 °C), and rev-vdW-DF2 by 0.30 eV (59%). A second check judged r²SCAN+rVV10's mean errors by pass marks that we fixed beforehand. Its measurements are mostly of small molecules, and its desorptions mostly of weakly bound ones, near 200 K. The 55 free-energy barriers to desorption from metals were 22% off, mostly too high, which passes, but is no better than guessing one value for all (rev-vdW-DF2 was 30% off, mostly too low, and misses). Without Au and Ag r²SCAN+rVV10's error is 32%, which would miss. The 31 on bare oxides and graphite were 18% off, which passes (rev-vdW-DF2 was 29% off, and misses). The 20 prefactors of desorption were 1.5 decades off, mostly too high, which only just passes, but is no better than guessing one value for all. The 16 free-energy barriers to a first reaction on metals were 26% off, mostly too low, which misses (rev-vdW-DF2 was 26% off, mostly too low, and misses). The 14 free-energy barriers to a layer's decomposition on metals were 51% off, mostly too high, which misses, and is no better than guessing one value for all (rev-vdW-DF2 was 50% off, and misses). The worst was four times too high, in a perfect layer that left its fragments no free site, and 3 more layers gave no value. The 10 chances that a precursor reacts at a collision were 4.2 decades off, too high in 8, which misses, and is no better than guessing one value for all (rev-vdW-DF2 was 4.0 decades off, too high in 8, and misses). About half of those references are our estimates from the dose that saturates a face, whereas the calculation is for its best site. The 12 chances that H₂ or CH₄ reacts at a collision with a metal were 1.6 decades off, too high in 12, which passes (rev-vdW-DF2 was 1.0 decades off, too high in 10, and passes). The 43 full layers' densities were 27% off, which misses. On metals the outcome was right for 42 of 43 molecules that react on heating, and 18 of 27 that leave whole, which misses. Another 5 of its slowest cases hadn't ended. No rate was checked for a precursor of Mo, Ru or Hf, on a native oxide, or for any precursor on a layer. The SiO₂ slab isn't in its lowest form. The values here count from the slab as it was prepared, unless they say otherwise.", "definitions": "Energies are electronic ones, in eV, with no zero-point term. A binding energy, a top and a reaction energy count from the surface and the molecule apart, and are negative where they lie lower. A reaction's top is its highest saddle, or what stands in for one, and its products may lie higher still. Its barrier is that top above the whole molecule's bound state, as it's given. No barrier was searched between that state and the gas or a path's start, so the desorption barrier is taken as the binding's size. A reaction's values are those of the site where its path was followed, and its product may lie lower at another. A table of the fastest reaction's rates takes each method's own fastest at each temperature. A star marks what is bound to the surface, and ·H a molecule or ligand that has taken up a hydrogen.", "rates": {"about": "Rates are by transition-state theory, from each named method's energies on r²SCAN+rVV10's structures, with a value for each temperature. The spread is the range of the methods' logarithms. rev-vdW-DF2 and optB88-vdW are close kin, so their agreement shows little. Gases are ideal, with their translation, rigid rotation, symmetry number and spin. Calculated vibrations are r²SCAN+rVV10's harmonic ones, of the whole molecule and of the surface's light atoms that it engages. A small imaginary one counts as real, and any under 50 cm⁻¹ is raised to that. Estimated vibrations come from a rule of ours, which turns a gas's rigid motions into soft vibrations and is fitted to calculated ones, so their prefactors are only typical ones. On 919 calculated states, most of them outside that fit, it misses the free energy's thermal part by 12% on average (about 13-fold in a rate at 280 °C), and by far more with bulky ligands, so it's shifted to match a like calculated state where there is one. Every site is taken to cover 0.2 nm², to match the calculated one, to ignore its neighbours and to trap each molecule that strikes it while it's empty. Desorption follows from that by detailed balance. “At once” marks a constant over kT/h, about 10¹³ s⁻¹, where this theory fails and no spread is given. A reaction's rate is how fast an unreacted site is converted for good, if that were its only reaction. A product can fall back until its by-product leaves, or until a further step uses it up, which is assumed to take a second. Only the time that a site spends unreacted is counted, so a rate can exceed that step's. A reaction with no barrier, whose product lies below the bound molecule, is taken straight from the gas, with no wait as that molecule, so its rate is an upper limit. An H atom that splits off an arriving molecule on a metal is assumed not to return. The rate includes the wait for a molecule, so it can't exceed the collisions, and methods that all reach that limit may still differ on the barrier. Tunnelling, other conformers and a weakly bound molecule's free gliding are left out, so the spread isn't the whole error. These are single steps on an ideal face, and not rates of growth.", "celsius": [150, 250, 350], "pressures_Pa": {"precursor": 10}}, "surfaces": {"W(110)": {"is": "bare W(110)", "work_function_eV": {"r²SCAN+rVV10": 4.99}}, "SiO₂": {"is": "amorphous SiO₂ with 4.1 OH per nm²", "note": "This is one patch of 1.5 nm² of one glass, whose sites differ from each other and from other patches'. It has strained small rings, and hollows about 5 Å deep.", "slab's_band_edges_from_the_vacuum_eV": {"r²SCAN+rVV10": {"highest_filled": -8.15, "lowest_empty": -1.93}, "HSE06-D3(BJ)": {"highest_filled": -9.09, "lowest_empty": -1.75}}}}, "precursor_on_the_clean_surfaces": {"W(110)": {"cell": "1.13 nm², 64 atoms before the gas, 3×3 k-points and 510 eV", "doubts": ["Some of these results are doubtful; see the notes after them."], "whole_molecule": {"held_by": "3 bonds between its Hf and the face's W and 3 bonds between its N and the face's W", "shortest_distances_Å": {"its Hf to the face's W": 3.0, "its N to the face's W": 2.31}, "its_most_stretched_bond": "Hf–N, by 7%", "bader_charge_of_the_bound_molecule_e": -0.41, "binding_energy_eV": {"r²SCAN+rVV10": -3.84, "rev-vdW-DF2": -3.23, "optB88-vdW": -3.2, "spread": "0.64 eV (17%)"}, "vibrations": "calculated", "desorption": {"log10_prefactor_per_second_at_250_C": 23.9, "log10_rate_constant_per_second": {"r²SCAN+rVV10": [-21.7, -12.9, -7.0], "rev-vdW-DF2": [-14.5, -7.1, -2.2], "optB88-vdW": [-14.1, -6.8, -1.9], "spread": [7.6, 6.1, 5.1]}}}, "fastest_reaction_by_r²SCAN+rVV10_at_250_C": {"equation": "Hf(NEtMe)₄ → C₁₂H₃₁HfN₄* + H*, by C–H scission", "doubts": ["Some of these results are doubtful; see the notes after them."], "sort": "scission of one of its C–H bonds", "lengths_at_its_top_Å": {"C–H, parting": 1.49}, "bader_charge_of_the_gas's_atoms_at_its_end_e": -1.27, "barrier_eV": {"r²SCAN+rVV10": 0.43, "rev-vdW-DF2": 0.41, "optB88-vdW": 0.48, "spread": "0.07 eV (16%)"}, "top_eV": {"r²SCAN+rVV10": -3.41, "rev-vdW-DF2": -2.83, "optB88-vdW": -2.72, "spread": "0.69 eV (20%)"}, "reaction_energy_eV": {"r²SCAN+rVV10": -4.76, "rev-vdW-DF2": -4.0, "optB88-vdW": -3.85, "spread": "0.91 eV (19%)"}, "vibrations": "calculated", "log10_prefactor_per_second_at_250_C": 12.9, "notes_on_the_results": {"doubts": ["On its path the molecule comes near its periodic image, so the values include that contact."]}}, "log10_rate_of_the_fastest_reaction_per_site_per_second": {"r²SCAN+rVV10": [4.1, 4.1, 4.0], "rev-vdW-DF2": [4.1, 4.1, 4.0], "optB88-vdW": [4.1, 4.1, 4.0], "spread": [0.0, 0.0, 0.0]}, "other_reactions": [{"equation": "Hf(NEtMe)₄ → Hf(NEtMe)₃* + NEtMe*", "doubts": ["Some of these results are doubtful; see the notes after them."], "r²SCAN+rVV10": {"top_eV": -3.27, "reaction_energy_eV": -3.97}, "notes_on_the_results": {"doubts": ["At 250 °C its product mostly falls back.", "On its path the molecule comes near its periodic image, so the values include that contact.", "Its reaction energy is that of a lower form of the product, to which no way was calculated."]}}], "notes_on_the_results": {"doubts": ["The bound molecule comes within 2.4 Å of its periodic image, so its energy includes that contact."]}}, "SiO₂": {"cell": "1.45 nm², 101 atoms before the gas, 1×1 k-points and 540 eV", "whole_molecule": {"held_by": "1 bond between its N and the face's Si, 1 bond between its Hf and the face's O and 1 hydrogen bond between its N and the face's H", "shortest_distances_Å": {"its N to the face's Si": 1.88, "its Hf to the face's O": 2.26, "its N to the face's H": 1.71}, "its_most_stretched_bond": "Hf–N, by 10%", "bader_charge_of_the_bound_molecule_e": 0.15, "binding_energy_eV": {"r²SCAN+rVV10": -1.71, "rev-vdW-DF2": -1.52, "optB88-vdW": -1.96, "HSE06-D3(BJ)": -1.72, "ωB97M-V": -1.78, "spread": "0.44 eV (26%)"}, "vibrations": "calculated", "desorption": {"log10_prefactor_per_second_at_250_C": 22.7, "log10_rate_constant_per_second": {"r²SCAN+rVV10": [4.2, 7.7, 10.1], "rev-vdW-DF2": [6.4, 9.5, 11.6], "optB88-vdW": [1.2, 5.3, 8.1], "HSE06-D3(BJ)": [4.0, 7.6, 10.0], "ωB97M-V": [3.2, 7.0, 9.5], "spread": [5.2, 4.2, 3.5]}}}, "fastest_reaction_by_r²SCAN+rVV10_at_250_C": {"equation": "O–H* + Hf(NEtMe)₄ → O–Hf(NEtMe)₃* + HNEtMe, with further changes of bonds", "doubts": ["Some of these results are doubtful; see the notes after them."], "sort": "exchange of its NEtMe with the face's O–H", "reaction_energy_with_the_by_product_in_the_gas_eV": {"r²SCAN+rVV10": -2.05, "rev-vdW-DF2": -2.0, "optB88-vdW": -2.23, "HSE06-D3(BJ)": -2.17, "ωB97M-V": -2.01, "spread": "0.23 eV (11%)"}, "desorption_barrier_of_the_by_product_eV": {"r²SCAN+rVV10": 1.4, "rev-vdW-DF2": 1.27, "optB88-vdW": 1.49, "HSE06-D3(BJ)": 1.35, "ωB97M-V": 1.51, "spread": "0.24 eV (17%)"}, "vibrations": "calculated", "notes_on_the_results": {"doubts": ["No barrier was found on the path to its product, so its rate is an upper limit.", "Bonds other than its own changed too, and the energies include that."]}}, "log10_rate_of_the_fastest_reaction_per_site_per_second": {"r²SCAN+rVV10": [4.1, 4.1, 4.0], "rev-vdW-DF2": [4.1, 4.1, 4.0], "optB88-vdW": [4.1, 4.1, 4.0], "HSE06-D3(BJ)": [4.1, 4.1, 4.0], "ωB97M-V": [4.1, 4.1, 4.0], "spread": [0.0, 0.0, 0.0]}}}, "comparison": {"about": "These are calculated steps on ideal slabs, and no forecast of whether or where a film grows, even where the methods agree. A rule that we built on such steps called 22 of 50 published cases of selective deposition rightly (44%), where always saying “no selectivity” gets 25. What follows comes from the same states as the rates above. The precursor's uptake is how often an empty site gains it for at least a second. Where the bound molecule stays that long, every collision is assumed to count, less any that a calculated saddle before that state turns back. Otherwise it's the collisions times the chance of its likeliest reaction that leaves its central atom there. It has a range where a product can fall back or carry that atom off, or where the whole molecule, if it ignored its neighbours, would fill most sites but leaves within a second, as the further step that uses that state up takes a second or no time. Where r²SCAN+rVV10 has a by-product leave within that second, its calculated exit is the further step, and gives no range.", "log10_of_the_precursor's_uptake_on_W(110)_over_that_on_SiO₂": {"r²SCAN+rVV10": [0.0, 0.0, 0.0], "rev-vdW-DF2": [0.0, 0.0, 0.0], "optB88-vdW": [0.0, 0.0, 0.0], "spread": [0.0, 0.0, 0.0]}, "at_250_C": "By r²SCAN+rVV10, on W(110) the precursor binds by 3.8 eV and stays, and is assumed to be taken up at every collision, which is an upper limit, as any barrier on its way in is left out. On SiO₂ the precursor is taken up by reacting (O–H* + Hf(NEtMe)₄ → O–Hf(NEtMe)₃* + HNEtMe, with further changes of bonds), at about 10^4 s⁻¹. On SiO₂ DFT didn't search for a barrier on the way to that path's start, so the rate may be too high. Its calculated uptake is within tenfold on the two by all 3 methods. It's over 1 s⁻¹ on both by all 3 methods."}, "run_times": {"about": "Measured hours of all the calculations that this pair draws on, most of which other records share. A card is a GPU.", "programs": ["dft", "dft", "PET-MAD-S 1.6.0", "dft-python", "simple-dftd3 1.7"], "r²SCAN+rVV10": {"core_hours": 717.14}, "rev-vdW-DF2": {"core_hours": 17.03}, "optB88-vdW": {"core_hours": 19.5}, "HSE06-D3(BJ)": {"core_hours": 1.03, "card_hours": 0.02}, "ωB97M-V": {"core_hours": 5.09, "card_hours": 0.04}, "searches, and other runs": {"core_hours": 123.0, "card_hours": 0.05}}}